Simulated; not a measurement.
{"formula": "SnVO(PO4)", "space_group": "P-1", "property": "dielectric response", "method": {"name": "r²SCAN+U (U = 1 eV on V) finite displacements for the vibrations and the Born charges, by forces and Berry phases, and HSE06 perturbation theory for the electronic permittivity, at 0 K, in its magnetic order", "program": "dft", "known_error": "In our tests of this method on magnetic insulators in which HSE06 gave a value, most of them with a U, the electronic permittivity was typically 5% from the measured one (12 crystals, whose mean errors reached 10%), and the static one typically 7% (15, many measured at room temperature, whose mean errors reached 21%)."}, "notes": ["Perturbation theory here doesn't take r²SCAN with spin, so the electronic permittivity is HSE06's, on the same structure.", "The indices and the reflectance, at normal incidence, hold well below the gap and above the vibrations, and the polarisability is by Clausius and Mossotti's relation. A single permittivity is a mean over directions, and the single index and the reflectance follow from the mean electronic permittivity. The principal indices are listed lowest first, and the birefringence is their spread.", "Tensors have x along a and y in the plane of a and b, and a Born tensor is that of the atom at its site's listed position, with a row for each direction of the field. An element's sites are numbered in the structure's order.", "The listed frequencies are harmonic, at Γ and transverse, with each degenerate set given once. Stability away from Γ wasn't calculated.", "The values leave out spin–orbit coupling.", "The remaining notes are on the crystal's structure and ground state.", "In our tests on oxides, the gap in r²SCAN with a U missed measured ones by 0.5 eV on average, and was about as often too wide as too narrow.", "r²SCAN+U can choose the wrong magnetic order, or give one to a crystal that really has none."], "caution": "Some of these results are doubtful; see the notes after them.", "values": {"static_permittivity": 21.9, "electronic_permittivity": 4.19, "ionic_permittivity": 17.7, "refractive_index": 2.05, "principal_refractive_indices": [1.985, 2.059, 2.097], "birefringence": 0.112, "reflectance_below_the_gap": 0.118, "electronic_polarisability_Å3_per_formula_unit": 12.5, "static_permittivity_tensor": [[31.0, 14.0, -2.9], [14.0, 19.6, -1.2], [-2.9, -1.2, 15.1]], "electronic_permittivity_tensor": [[4.24, -0.02, 0], [-0.02, 4.4, 0.02], [0, 0.02, 3.94]], "born_charges_e": [{"site": "Sn", "mean": 3.37, "tensor": [[3.86, 0.12, -0.24], [0.52, 3.52, -0.13], [-0.14, -0.02, 2.74]]}, {"site": "V", "mean": 3.71, "tensor": [[4.29, -0.09, -0.3], [-0.14, 2.9, 0.33], [0.08, 0.3, 3.93]]}, {"site": "P", "mean": 4.32, "tensor": [[3.97, 0.38, 0.48], [0.17, 4.16, 0.07], [-0.28, -0.27, 4.81]]}, {"site": "O1", "mean": -2.29, "tensor": [[-2.64, -0.16, -1.01], [-0.35, -1.34, 0.36], [-0.91, 0.44, -2.91]]}, {"site": "O2", "mean": -2.14, "tensor": [[-1.62, -0.28, 0.72], [-0.2, -2.7, 0.73], [0.88, 0.91, -2.09]]}, {"site": "O3", "mean": -2.68, "tensor": [[-3.15, 0.04, -0.1], [-0.19, -2.86, -0.3], [-0.47, -0.35, -2.02]]}, {"site": "O4", "mean": -2.15, "tensor": [[-1.99, -0.14, -0.5], [0.01, -2.53, -0.84], [-0.39, -0.89, -1.93]]}, {"site": "O5", "mean": -2.13, "tensor": [[-2.72, 0.14, 0.94], [0.17, -1.16, -0.22], [1.23, -0.12, -2.53]]}], "infrared_active_frequencies_cm-1": [76, 111, 149, 189, 215, 252, 295, 311, 333, 364, 388, 433, 448, 513, 529, 571, 603, 970, 988, 1007, 1045], "permittivity_that_each_adds": [9.89, 1.94, 1.24, 0.12, 0.16, 0.19, 0.06, 0.41, 0.59, 0.16, 0.89, 0.07, 0.7, 0.39, 0.08, 0.12, 0.05, 0.02, 0.21, 0.21, 0.23], "other_optical_frequencies_cm-1": [57, 84, 137, 145, 171, 183, 195, 225, 256, 277, 321, 362, 393, 409, 431, 447, 548, 584, 602, 615, 970, 981, 1001, 1022], "highest_polar_longitudinal_frequency_cm-1": 1151}, "structure": {"cell": {"a": 5.267, "b": 6.579, "c": 6.87, "alpha": 112.88, "beta": 107.63, "gamma": 95.56}, "sites": [["Sn", "2i", 0.0995, 0.2778, 0.0305], ["V", "2i", 0.3411, 0.8646, 0.7407], ["P", "2i", 0.325, 0.3074, 0.6037], ["O", "2i", 0.0695, 0.2628, 0.3956], ["O", "2i", 0.2639, 0.1661, 0.726], ["O", "2i", 0.2779, 1.0028, 0.0379], ["O", "2i", 0.4075, 0.5637, 0.7708], ["O", "2i", 0.4352, 0.7572, 0.4696]], "relaxed_in": "r²SCAN+U (U = 1 eV on V)", "starting_structure": "a calculated one from the Materials Project"}, "ground_state": {"method": "r²SCAN+U", "program": "dft", "energy_above_hull_meV_per_atom": 0, "magnetic_order": "antiferromagnetic"}, "notes_on_the_results": {"notes": ["Of the 17.7 that the ions add to the mean permittivity, 9.89 comes from the vibration at 76 cm⁻¹ (kinetic energy 56% Sn, 26% O and 10% V) and 1.94 from that at 111 cm⁻¹ (55% Sn, 27% O and 12% V). The polar vibrations' mean frequency, weighted by what each adds and taken over inverse squares, is 95 cm⁻¹.", "The lowest optical vibration's kinetic energy is 93% Sn, and the highest one's 66% O and 34% P.", "Where the gap without exact exchange is narrow or closed, as it is here, HSE06's electronic permittivity can be far off.", "The structure's symmetry forbids piezoelectricity.", "For comparison, the crystal was relaxed again and calculated wholly in PBEsol, with a U of 2.4 eV on V. Its volume there is 0.9% smaller. That gives a mean electronic permittivity of 5.05 and a static one of 19.5, with the lowest vibration at 62 cm⁻¹. That relaxation, and any run in PBEsol with phonons or Berry phases, count in this record's times, but not in its values."]}, "run_times": {"this_property": ["r²SCAN+U finite-difference Γ-point phonons with their ground state (16 atoms, 150 k-points, spin-polarised): 81 min on 16 vCPUs (Intel Xeon).", "r²SCAN+U single point with Berry-phase polarisation, 49 runs (16 atoms, 252 k-points, spin-polarised): 1.7 to 4.8 min each on 16 vCPUs, summing to 2.2 h.", "HSE06 single point (16 atoms, 45 k-points, spin-polarised): 11 min on 16 vCPUs (AMD EPYC).", "HSE06 DFPT permittivity and Born charges with their ground state (16 atoms, 45 k-points, 288-point k-mesh for the field's response in a reduced basis, 12-point k-mesh for the exact exchange in that response, spin-polarised): 83 min on 32 vCPUs (AMD EPYC).", "PBEsol+U single point, 4 runs (16 atoms, spin-polarised): from 12 s (36 k-points, light settings) to 28 s (48 k-points) on 4 vCPUs, summing to 80 s.", "PBEsol+U single point (16 atoms, 210 k-points, spin-polarised): 31 s on 16 vCPUs (AMD EPYC).", "PBEsol+U search for the lowest filling of the orbitals, 2 runs (16 atoms, 18 k-points, spin-polarised, light settings): 15 to 44 s each on 4 vCPUs.", "PBEsol+U relaxation (16 atoms, 48 k-points, spin-polarised, 8 steps): 23 s on 16 vCPUs (AMD EPYC).", "PBEsol+U single point with band energies, 2 runs (16 atoms, 210 k-points, spin-polarised): 35 s (bands at 53 k-points) and 42 s (bands at 150 k-points) on 16 vCPUs (AMD EPYC).", "PBEsol+U DFPT Γ-point phonons, permittivity and Born charges with their ground state (16 atoms, 150 k-points, 8×8×8 k-mesh for the field's response in a reduced basis, spin-polarised): 57 min on 32 vCPUs (AMD EPYC).", "Together these used 135 vCPU-hours."]}}